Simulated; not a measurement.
{"formula": "HfO2", "space_group": "P2_1/c", "property": "point defect", "of": {"defect": "interstitial Mo"}, "method": {"name": "DD-RSH-CAM supercell at one k-point, with the atoms relaxed from where r²SCAN left them after a search in PBEsol, and corrected for its size, with r²SCAN's changes of energy in a larger supercell of 144 atoms", "program": "VASP 6.6.1, with our DFT code for the band gap and the permittivities, and pydefect 0.10.1 for the correction", "known_error": "Only four levels of V to Ni in semiconductors were checked, which were 0.5 eV from measured ones on average and up to 1.2; those tests had no larger supercell, no relaxation in the hybrid and no 4d or 5d guest. This method failed a later check on impurities of many sorts, though it would have passed without the cases in Ge. It missed 6 of 24 measured levels, and we allowed at most a fifth. With each missed one put at a band edge, it was off by 19% of the gap on average, and a guess of mid-gap by 28%. That leaves out 82 more, which it hadn't settled or hadn't been run for. Of the 17 in hosts other than Ge it missed 3, and was off by 14%, against that guess's 25%."}, "notes": ["Charges from +6 to 0 were calculated, in a supercell of 72 atoms whose images lie 9.5 Å apart. There, at one mean-value k-point, away from Γ, VASP relaxed 37 defect structures with PBEsol, and then, with r²SCAN, the best at each charge that the defect held. A relaxation stops, often at its first step in the second functional, once it is predicted to gain under 4 meV more in the first or 8 meV in the second, and that gain is counted. One that runs out of steps may have up to 50 meV left. The size correction (after Kumagai and Oba) uses a static permittivity of 15 to 20 by axis.", "Each charge's spin was chosen at a k-point that splits degenerate levels, and in PBEsol unless another came close there, so a higher one may be the true one. Only its likeliest places were calculated, so a lower one may have been missed. Only the nearest neighbours are listed, so longer bonds may be left out.", "The remaining notes are on the crystal's structure and ground state.", "The gap in r²SCAN is typically 20 to 30% too narrow, by our tests."], "caution": "Some of these results are doubtful; see the notes after them.", "values": {"host_band_gap_eV": 6.87, "stable_charges": [6, 5, 4, 3, 2, 1, 0], "further_charges_may_be_stable": true, "transition_levels": [{"charges": "+6/+5", "above_valence_band_eV": 0.85, "below_conduction_band_eV": 6.02}, {"charges": "+5/+4", "above_valence_band_eV": 1.76, "below_conduction_band_eV": 5.11}, {"charges": "+4/+3", "above_valence_band_eV": 2.64, "below_conduction_band_eV": 4.23}, {"charges": "+3/+2", "above_valence_band_eV": 3.48, "below_conduction_band_eV": 3.39}, {"charges": "+2/+1", "above_valence_band_eV": 4.1, "below_conduction_band_eV": 2.77}, {"charges": "+1/0", "above_valence_band_eV": 5.19, "below_conduction_band_eV": 1.68}], "capture_of_a_carrier": {"charge_before": 2, "captures": "hole", "zero_phonon_line_eV": 3.48, "relaxation_energy_eV": 1.31, "mean_phonon_energy_meV": 59, "huang_rhys_factor": null, "classical_barrier_to_nonradiative_capture_eV": 0.9, "emission_peak_if_radiative_eV": 2.17, "emission_width_at_300_K_eV": 0.72}}, "structure": {"cell": {"a": 5.115, "b": 5.181, "c": 5.296, "beta": 99.48}, "sites": [["Hf", "4e", 0.2238, 0.0419, 0.2918], ["O", "4e", 0.0519, 0.7424, 0.5216], ["O", "4e", 0.4302, 0.1667, 0.6556]], "relaxed_in": "r²SCAN", "starting_structure": "a measured one from the Crystallography Open Database"}, "ground_state": {"method": "r²SCAN", "program": "our DFT code", "energy_above_hull_meV_per_atom": 0, "magnetic_order": "none"}, "notes_on_the_results": {"notes": ["VASP then relaxed the perfect cell and seven of the defect's structures in DD-RSH-CAM, on the same lattice. The perfect cell's atoms moved by up to 0.05 Å, which gained 0.12 eV, and the defect's structures were given the same moves beforehand. The valence-band top is the perfect cell's highest level, moved by r²SCAN's step from its k-point to the true top. The gap of 6.87 eV is DD-RSH-CAM's by our DFT code on r²SCAN's structure, plus the 0.10 eV by which relaxing widened it at the cell's k-point. These values leave out spin–orbit coupling, which hardly changes the ground state's gap. DD-RSH-CAM's share of exact exchange falls from 100% at short range to 22% at long range, which is the inverse of the crystal's electronic permittivity, and is half way between at 0.3 Å. Where a band edge is made of d levels whose shell isn't full, DD-RSH-CAM's gap can be far too wide: by 1 to 3 eV in the monoxides from MnO to NiO (Liu et al., 2020, J. Phys.: Condens. Matter 32, 015502). In our tests it is 0.7 eV too wide in TiO₂, whose shell is empty, and in LiCoO₂, whose cobalt has no moment, it is 6.5 eV where HSE06 gives 4.2.", "With r²SCAN, VASP also relaxed the states that are stable or nearly so in a larger supercell, of 144 atoms whose images lie 12.4 Å apart, and corrected them likewise. That changed their energies by −0.16 eV at +6, −0.10 eV at +5, −0.09 eV at +4, −0.05 eV at +3, 0.00 eV at +2, −0.02 eV at +1 and 0.00 eV at 0. DD-RSH-CAM wasn't run in that cell, and its energies at those charges are given the same changes.", "As the Fermi level rises through the gap, the defect's charge goes from +6 to +5, then +4, then +3, then +2, then +1, then 0. (+6/+5) lies 0.85 eV above the valence-band top and 6.02 eV below the conduction-band bottom. (+5/+4) lies 1.76 eV above the valence-band top and 5.11 eV below the conduction-band bottom. (+4/+3) lies 2.64 eV above the valence-band top and 4.23 eV below the conduction-band bottom. (+3/+2) lies 3.48 eV above the valence-band top and 3.39 eV below the conduction-band bottom. (+2/+1) lies 4.10 eV above the valence-band top and 2.77 eV below the conduction-band bottom. (+1/0) lies 5.19 eV above the valence-band top and 1.68 eV below the conduction-band bottom. No negative state was found to be stable in the gap.", "Counting from the valence-band top, the study from r²SCAN's energies, in HSE06's gap of 5.7 eV, has (+6/+5) at 0.48 eV; (+5/+4) at 1.36 eV; (+4/+3) at 1.94 eV; (+3/+2) at 2.69 eV; (+2/+1) at 3.40 eV; (+1/0) at 4.25 eV. That puts (+6/+5) 5.21 eV, (+5/+4) 4.33 eV, (+4/+3) 3.75 eV, (+3/+2) 3.00 eV, (+2/+1) 2.29 eV and (+1/0) 1.43 eV below HSE06's conduction-band bottom.", "At a charge of +4, with two unpaired electrons and 82% of the atoms' spin on one Mo, it has 7 O at 1.97 to 2.22 Å. At a charge of +3, with one unpaired electron and 83% of the atoms' spin on one Mo, it has 7 O at 2.03 to 2.27 Å and 1 Hf at 2.48 Å. At a charge of +5, with one unpaired electron and 79% of the atoms' spin on one Mo, it has 7 O at 1.87 to 2.26 Å. At a charge of +2, with two unpaired electrons and 86% of the atoms' spin on one Mo, it has 6 O at 2.05 to 2.39 Å. At a charge of +6, it has 7 O at 1.83 to 2.21 Å.", "The defect's own relaxation in DD-RSH-CAM gained 0.19 eV at +6, 0.14 eV at +5, 0.11 eV at +4, 0.09 eV at +3, 0.07 eV at +2, 0.07 eV at +1 and 0.08 eV at 0.", "At a charge of +2 the defect can capture a hole from the valence-band top, which frees 3.48 eV. The atoms then move, by 10.4 amu^½ Å in mass-weighted distance, and give 1.31 eV to phonons, so the emission peaks at 2.17 eV. Of that relaxation, 0.40 eV is the correction for the cell's size, mostly for the ions' polarisation beyond it. The motion and its forces are only those within the cell. By the forces that set off that motion, the phonons' mean energy is 59 meV, and so the Huang–Rhys factor is 22. That makes the band 0.65 eV wide at half its height in the cold, and 0.72 eV at 300 K. The two states' parabolas cross 0.90 eV up, which is the classical barrier to capture without light. Any error in DD-RSH-CAM's gap passes into these energies. Stiff modes rule the phonons' mean energy, and far softer ones the atoms' motion, so that Huang–Rhys factor can't be trusted. This isn't the light of a transition within Mo's own d or f shells, which wasn't calculated. This hybrid's light wasn't checked against measurement.", "Where Mo has a partly filled d or f shell, its levels are less sure, since its starting structures and spins come from semilocal functionals, and a hybrid too can misplace such a shell. No run was made at a negative charge, since the search stops where PBEsol shows no level of the defect's own for more electrons, so such a state isn't ruled out. At a charge of +6 the correction for the cell's size is 5.7 eV. It takes the charge as a point, and hasn't been tested here at so high a charge, so what rests on that state is less sure than usual.", "In r²SCAN another spin lay about as low at a charge of +4. The hybrid may not have been run with that spin, so such a charge may be more stable than it seems here.", "In the study in r²SCAN, the last hole at a charge of +6 is bound hardly more deeply, if at all, than one that traps itself in the perfect crystal, which gains 0.40 eV with its self-interaction avoided. So it may belong or pass to the host, and that charge may not be stable.", "The functionals r²SCAN, HSE06 and DD-RSH-CAM agree that this defect can turn positive (a donor level), and that it is stable at a charge of +6, +5, +4, +3, +2, +1 and 0. A level counts here however deep it is, and needn't dope the crystal. Further charges may be stable in each. Of the levels that can be compared, (+6/+5) differs most: r²SCAN, HSE06 and DD-RSH-CAM put it 8%, 5% and 12% of the way up their gaps, and differ by 7% of the gap. These results aren't independent: each hybrid starts from r²SCAN's structures and spins and tries no other charge, and r²SCAN takes HSE06's band edges.", "Across a series of dopants between the atoms in this crystal, r²SCAN, HSE06 and DD-RSH-CAM agree on the trend of the levels that all three give as values. Among 7 dopants, 33 pairs of those levels have the same charges and lie at least 5% of the gap apart in some functional, and all three put 33 of these pairs in the same order. That leaves out any level that one of them doesn't settle, on which they may agree less. On whether a dopant can turn positive, negative, both or neither anywhere in the gap, they agree for 6 of the 6 whose stable charges all three give."]}, "run_times": {"this_property": ["Our DFT code, r²SCAN DFPT permittivity and Born charges with their ground state (12 atoms, 72 k-points, further k-points of its own for the field's response): 16 s on 4 vCPUs (AMD EPYC 9R45).", "Our DFT code, RPA@r²SCAN dielectric matrix at one q-point with its ground state (12 atoms, 4 k-points, 1,243 empty bands, 150 eV screening cutoff): 13 s on 16 vCPUs (AMD EPYC).", "Our DFT code, DD-RSH-CAM single point (12 atoms, 40 k-points): 39 s on 16 vCPUs (AMD EPYC).", "Our DFT code, DD-RSH-CAM's screened stand-in single point with band energies (12 atoms, 40 k-points, bands at 5 k-points): 72 s on 16 vCPUs (AMD EPYC).", "Our DFT code, r²SCAN single point (12 atoms, 72 k-points): 15 s on 4 vCPUs (Intel Xeon).", "Our DFT code, HSE06 single point with band energies (12 atoms, 40 k-points, bands at 5 k-points): 63 s on 16 vCPUs (Intel Xeon).", "Our DFT code, r²SCAN single point with band energies (12 atoms, 126 k-points, bands at 4 k-points): 15 s on 4 vCPUs (Intel Xeon).", "Our DFT code, r²SCAN DFPT Γ-point phonons, permittivity and Born charges with their ground state (12 atoms, 72 k-points, further k-points of its own for the field's response): 29 s on 16 vCPUs (Intel Xeon).", "pydefect, finite-size charge corrections, 53 runs: 2 to 3 s each on 4 vCPUs, summing to 2.0 min.", "Its runs, timed or not, include those on the perfect crystal, and the semilocal search for the defect's structures."]}}